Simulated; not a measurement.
{"formula": "MgAl2Si6O16", "space_group": "P1", "property": "orbital make-up of the electronic states", "method": {"name": "r²SCAN, with Löwdin's projections of the states", "program": "our DFT code", "known_error": "In our tests on 61 crystals, our DFT code and VASP agreed within 0.05 eV on a centre and 1 point on a share nine times in ten, but another choice of orbitals often changes a share by 10 to 60% of itself, and typically moves a centre by 0.1 eV, or by 0.3 for an early metal's d and 0.7 for a metal's p."}, "notes": ["Our DFT code projects the states on free atoms' orbitals, made orthogonal by Löwdin's method, and our own script averages over energy, so counts and shares are approximate.", "A shell's centre is the mean energy of the middle 80% of its filled states, over all its element's atoms, and its marks are the means around their 10% and 90% points. Its count includes its share of the bonds, so a formally empty shell has one too.", "What a shell has below the lowest energy that is counted, as in the 2s bands of N, O and F, is left out, so its count can be short.", "Energies are from the valence-band top, and states are counted down to −12 eV. A shell may have gaps between its marks, so its centre is a mean and needn't be a level. Weight in a distant band can pull a mark far out, and the centre too.", "The shares of the highest filled and the lowest empty state are means over any states that are degenerate with them. Those within 0.3 eV can differ, since a flatter band nearby can outweigh that state.", "The remaining notes are on the crystal's structure and ground state.", "The gap in r²SCAN is typically 20 to 30% too narrow, by our tests."], "caution": "Some of these results are doubtful; see the notes after them.", "values": {"filled_shells": {"Al 3p": {"electrons_per_atom": 0.7, "centre_eV": -3.39, "lower_mark_eV": -5.5, "upper_mark_eV": -1.0}, "Si 3p": {"electrons_per_atom": 0.9, "centre_eV": -4.57, "lower_mark_eV": -6.9, "upper_mark_eV": -1.9}, "O 2p": {"electrons_per_atom": 5.2, "centre_eV": -2.74, "lower_mark_eV": -6.4, "upper_mark_eV": -0.5}}, "shares_within_0.3_eV_of_the_valence_band_top_percent": {"O 2p": 97, "Si 3p": 1, "Al 3p": 1, "the rest": 2}, "shares_within_0.3_eV_of_the_conduction_band_bottom_percent": {"Si 3p": 4, "Al 3p": 3, "O 2p": 3, "the rest": 91}, "shares_of_the_highest_filled_state_percent": {"O 2p": 98, "the rest": 1}, "shares_of_the_lowest_empty_state_percent": {"O 2p": 1, "Si 3p": 1, "Al 3p": 1, "the rest": 97}}, "structure": {"cell": {"a": 5.103, "b": 8.197, "c": 8.265, "alpha": 88.02, "beta": 89.12, "gamma": 85.61}, "sites": [["Mg", "1a", -0.0093, -0.0064, 0.0057], ["Al", "1a", 0.0727, 0.0368, 0.6625], ["Al", "1a", 0.7637, 0.7348, 0.1913], ["Si", "1a", 0.1948, 0.4015, 0.5255], ["Si", "1a", 0.2683, 0.2539, 0.189], ["Si", "1a", 0.267, 0.8916, 0.3342], ["Si", "1a", 0.5765, 0.8895, 0.831], ["Si", "1a", 0.7009, 0.5427, 0.6767], ["Si", "1a", 0.765, 0.3877, 0.029], ["O", "1a", 0.0564, 0.8386, 0.2008], ["O", "1a", 0.1326, 0.2325, 0.6097], ["O", "1a", 0.1253, 0.9094, 0.5055], ["O", "1a", 0.2293, 0.3823, 0.3297], ["O", "1a", 0.2721, 0.9643, 0.8332], ["O", "1a", 0.343, 0.071, 0.2556], ["O", "1a", 0.4622, 0.464, 0.593], ["O", "1a", 0.4892, 0.3058, 0.0601], ["O", "1a", 0.5293, 0.7732, 0.3385], ["O", "1a", 0.6112, 0.7278, 0.7257], ["O", "1a", 0.6708, 0.8537, 0.0152], ["O", "1a", 0.7875, 0.4357, 0.8398], ["O", "1a", 0.7772, 0.0251, 0.7731], ["O", "1a", 0.8087, 0.5334, 0.1419], ["O", "1a", 0.9533, 0.5393, 0.5555], ["O", "1a", 0.9974, 0.2367, 0.0783]], "relaxed_in": "r²SCAN", "starting_structure": "a calculated one from the Alexandria database"}, "ground_state": {"method": "r²SCAN", "program": "our DFT code", "energy_above_hull_meV_per_atom": 57, "magnetic_order": "none"}, "notes_on_the_results": {"notes": ["The rest of the states lies in shells that aren't named, such as most elements' outer s, or in no orbital, as between the atoms. At the conduction-band bottom it is so large that the named shells are a poor description. Most metals' empty p shells aren't projected on, so their neighbours' counts and shares take in part of that weight."]}, "run_times": {"this_property": ["Our DFT code, r²SCAN single point with density of states (25 atoms, 45 k-points, 539-point k-mesh for the density of states): 79 s on 16 vCPUs (AMD EPYC)."]}}